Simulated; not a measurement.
{"subject": "A step of wet etching: the Si–N bond of SiF₃–NHCH₃, attacked in water by HF, with 3 further water molecules", "context": "The cluster is a free molecule that stands for one site of SiCN, with no lattice to hold it. The etchant is met in dilute HF. Clusters and etchants are crossed systematically, so this needn't be a workable etch, and one step's rate isn't a film's etch rate.", "cluster_smiles": "C[NH:2][Si:1](F)(F)F", "etchant_smiles": "[FH:3]", "numbered_atoms": "1 is the centre, 2 leaves it, and 3 or an atom like it attacks. Protons on N, O, S and halogens are free to move, so the names are of the starting forms.", "total_charge": 0, "method": {"search": "A learned potential (OrbMol-v2), with a correction for the solvent that we fitted to DFT, searched at random for the complexes, intermediates and saddles, with protons passing directly or by way of the other molecules. It kept only paths on which the named etchant breaks the named bond, though a water may bind the centre too, and which leave the cluster's other bonds whole. So an attack by another of the molecules, on another bond or on a capping group may be faster. Most of that search ran on a quicker network that we taught to copy the potential, which then refined the lowest. All structures are closed shells, so no path by way of radicals, or of the solid's own electrons and holes, was searched.", "structures_and_vibrations": "B3LYP-D4 in PySCF, in a C-PCM continuum of water with SMD's radii (but at least 2 Å for metals), then converged the lowest candidates, followed each saddle downhill to both its ends by relaxations in short steps, and gave the vibrations, by differences of its forces. Its basis is def2-SVP on H to F, and def2-TZVP on heavier atoms without the main groups' f functions, with diffuse functions on N, chalcogens and halogens. Every structure, vibration and energy here is from DFT or beyond. ", "energies": "Final energies are single points by PySCF, in the def2-TZVPD basis with density fitting, in SMD's continuum of water at 25 °C, with SMD18's radii for Br and I and at least 2 Å for each metal. Elements past Kr have def2's scalar-relativistic core potentials, and there is no other relativity, no spin–orbit coupling and no counterpoise correction. The second continuum is C-PCM, with 1.2 times the van der Waals radii (1.32 Å for H, and at least 2.4 Å for metals) and no surface tensions. The values in a vacuum are on the same structures. There most ions with two or more negative charges don't bind their last electrons, which only the basis holds in. CCSD(T) is a composite estimate of its basis limit in a vacuum, with ωB97M-V's solvation energy added: Hartree–Fock in quadruple zeta, MP2's correlation extrapolated from triple and quadruple zeta (both by PySCF), and Psi4's DLPNO-CCSD(T) less its local MP2 in triple zeta, with its normal cut-offs, but for a tight one on pairs and looser ones on triples. The bases are jun-cc-pV(n+d)Z for H, B to F and Al to Cl, cc-pwCVnZ for the d block, and aug-cc-pwCVnZ less its highest diffuse shell for the heavier p block, with core potentials from Cu on. The d block's outer cores and the heavier p block's d shells are correlated, and other cores are frozen. On 14 small reactions of ours, the local approximation was 0.014 eV (0.6% of their mean size) from canonical CCSD(T) on average, and at most 0.04 eV (3%), and bound every complex a little too weakly.", "charges_and_bond_orders": "Charges, Wiberg's bond orders (both in intrinsic atomic orbitals) and frontier levels are ωB97M-V's in SMD. Atoms are numbered by their lines in that point's own structure, and angles are in degrees.", "free_energies": "A free energy adds to each method's energy the zero-point and thermal terms of a rigid rotor and harmonic oscillator, with Grimme's free-rotor entropy for soft modes, at 1 mol/L. Each state is the lowest arrangement that was found for it, with no symmetry number or entropy of conformers, so values are for one bond. Changes of conformer and of hydrogen bonds, the moves of protons away from an intermediate's centre or within the reactants' and products' complexes, and a metal's uptake of water are all taken to be fast.", "barriers_and_rates": "The barrier is the largest rise in free energy along the path, from the separate reactants, their complex, or any intermediate that is reached before that rise's top. B3LYP-D4, with estimated thermal terms, judges which minima off the path are so reached. But where such a minimum seemed deep enough to raise the barrier, and its way in lay within about 30 kJ/mol of that top, ωB97M-V at 25 °C settles it for all methods. Every method's barrier is along the path that is lowest by ωB97M-V, which needn't be its own lowest. Rates are Eyring's, with no tunnelling or recrossing. The continuum is that of pure water at 25 °C at every temperature, which is a rough stand-in for a hot or concentrated bath, and its own entropy is counted in the energy. Bringing molecules together costs a gas's entropy here, so a barrier from the separate reactants probably grows too fast with temperature, by roughly 15 kJ/mol in 100 K, and these rates give no reliable activation energy."}, "known_errors": "These calculations missed their check against measurements, in every method. On 31 measured rates of molecules in water, ωB97M-V's barriers are 13 kJ/mol (17%) off on average, which is over a hundredfold in rate. It orders 49 of 53 clearly different pairs of molecules' rates rightly, but its differences are about as far off as the measured ones are large. Against 19 etch rates of Si, Ge and their compounds, each taken as one site's barrier, it's 27 kJ/mol (30%) off, and orders only 16 of 21 clear pairs rightly, so it doesn't predict selectivities. Its 22 activation energies are 30 kJ/mol (51%) too low on average. No molecule tested an oxidation, fluoride's attack on Si, or any bond of Si or Ge but Si–O, and nothing tested HfO₂, ZrO₂, a low-k film or any III–V compound but AlN. For Si–N bonds, ωB97M-V's barriers are 38 kJ/mol (40%) too low on average against six etch rates of silicon nitride, and they wrongly make it faster than silica in dilute HF. In our own tests, three new searches in place of the one, with an earlier and less thorough way of following them up, moved 102 barriers by 4 kJ/mol (6%) on average, 13 of them by over 10, and by at most 26. Converging and vibrating the structures again in a triple-zeta basis on every atom moved 21 smaller cases' barriers by 1.2 kJ/mol (1.4%) on average, and by at most 4. The forces leave out the grid's response. Adding it, on a finer grid, moved 34 structures' free energies by 0.3 kJ/mol on average (0.4% of a typical barrier), and by at most 3.", "separate_reactants": {"about": "The zero of every level is the cluster alone at 1 mol/L, and the etchant together with its waters at 1 mol/L, each in the continuum.", "cluster": {"centre": "Si3", "centre's_charge": 2.08, "centre's_neighbours": [{"atoms": "Si3–N2", "group": "NH(C), which leaves", "length_ang": 1.656, "bond_order": 0.89, "charge": -0.91, "hydrogen_bonds_accepted": 0}, {"atoms": "Si3–F4", "group": "F", "length_ang": 1.6, "bond_order": 0.64, "charge": -0.58, "hydrogen_bonds_accepted": 0, "angle_from_the_leaving_atom": 117}, {"atoms": "Si3–F5", "group": "F", "length_ang": 1.595, "bond_order": 0.65, "charge": -0.58, "hydrogen_bonds_accepted": 0, "angle_from_the_leaving_atom": 113}, {"atoms": "Si3–F6", "group": "F", "length_ang": 1.592, "bond_order": 0.65, "charge": -0.57, "hydrogen_bonds_accepted": 0, "angle_from_the_leaving_atom": 111}], "highest_filled_eV": -9.917, "lowest_empty_eV": 0.813}, "etchant_with_its_waters": {"molecules": "HF + 3 H₂O", "highest_filled_eV": -11.694}}, "mechanism": "associative: the centre takes a new group, and the bond breaks afterwards", "lowest_path_found": [{"point": "the reactants' complex", "molecules": "SiCH₄NF₃ + HF + 3 H₂O", "free_energy_at_25_C_kJ_per_mol": {"ωB97M-V": 27.8, "PBE0-D3(BJ)": 28.0, "r²SCAN-D4": 24.4, "LC-ωPBE-D3(BJ)": 30.5, "CCSD(T)": 30.2, "ωB97M-V in C-PCM": 28.3}, "energy_without_thermal_terms_by_ωB97M-V_kJ_per_mol": -20.2, "centre": "Si3", "centre's_charge": 2.06, "centre's_neighbours": [{"atoms": "Si3–N2", "group": "NH(C), which leaves", "length_ang": 1.677, "bond_order": 0.83, "charge": -0.89, "hydrogen_bonds_accepted": 1}, {"atoms": "Si3–F4", "group": "F", "length_ang": 1.591, "bond_order": 0.66, "charge": -0.57, "hydrogen_bonds_accepted": 0, "angle_from_the_leaving_atom": 114}, {"atoms": "Si3–F5", "group": "F", "length_ang": 1.597, "bond_order": 0.64, "charge": -0.58, "hydrogen_bonds_accepted": 0, "angle_from_the_leaving_atom": 108}, {"atoms": "Si3–F6", "group": "F", "length_ang": 1.595, "bond_order": 0.65, "charge": -0.57, "hydrogen_bonds_accepted": 0, "angle_from_the_leaving_atom": 118}], "imaginary_modes_counted_as_real_per_cm": ["19i"]}, {"point": "saddle 1", "what": "Between the two ends of its descents, Si3–F7 forms, H15 moves from F7 to O8 and H16 moves from O8 to O9.", "unstable_mode_per_cm": "156i", "that_mode_mostly_changes": ["Si3–F7", "O8–H15", "F7–H15"], "free_energy_at_25_C_kJ_per_mol": {"ωB97M-V": 32.4, "PBE0-D3(BJ)": 33.2, "r²SCAN-D4": 25.2, "LC-ωPBE-D3(BJ)": 35.0, "CCSD(T)": 40.3, "ωB97M-V in C-PCM": 35.6}, "energy_without_thermal_terms_by_ωB97M-V_kJ_per_mol": -19.8, "centre": "Si3", "centre's_charge": 2.03, "centre's_neighbours": [{"atoms": "Si3–N2", "group": "NH(C), which leaves", "length_ang": 1.688, "bond_order": 0.82, "charge": -0.88, "hydrogen_bonds_accepted": 1}, {"atoms": "Si3–F4", "group": "F", "length_ang": 1.6, "bond_order": 0.64, "charge": -0.57, "hydrogen_bonds_accepted": 0, "angle_from_the_leaving_atom": 119}, {"atoms": "Si3–F5", "group": "F", "length_ang": 1.618, "bond_order": 0.61, "charge": -0.6, "hydrogen_bonds_accepted": 0, "angle_from_the_leaving_atom": 103}, {"atoms": "Si3–F6", "group": "F", "length_ang": 1.601, "bond_order": 0.64, "charge": -0.57, "hydrogen_bonds_accepted": 0, "angle_from_the_leaving_atom": 122}, {"atoms": "Si3–F7", "group": "FH", "length_ang": 2.343, "bond_order": 0.16, "charge": -0.58, "hydrogen_bonds_accepted": 0, "angle_from_the_leaving_atom": 80}], "other_changing_bonds": [{"atoms": "F7–H15", "length_ang": 1.119, "bond_order": 0.43}, {"atoms": "O8–H15", "length_ang": 1.231, "bond_order": 0.4}]}, {"point": "intermediate 1", "what": "an adduct", "molecules": "SiCH₄NF₄⁻ + H₃O⁺ + 2 H₂O", "free_energy_at_25_C_kJ_per_mol": {"ωB97M-V": 1.4, "PBE0-D3(BJ)": -0.1, "r²SCAN-D4": -8.9, "LC-ωPBE-D3(BJ)": 0.1, "CCSD(T)": 10.8, "ωB97M-V in C-PCM": 12.4}, "energy_without_thermal_terms_by_ωB97M-V_kJ_per_mol": -61.2, "centre": "Si3", "centre's_charge": 2.0, "centre's_neighbours": [{"atoms": "Si3–N2", "group": "NH(C), which leaves", "length_ang": 1.732, "bond_order": 0.74, "charge": -0.86, "hydrogen_bonds_accepted": 1}, {"atoms": "Si3–F4", "group": "F", "length_ang": 1.643, "bond_order": 0.59, "charge": -0.61, "hydrogen_bonds_accepted": 0, "angle_from_the_leaving_atom": 121}, {"atoms": "Si3–F5", "group": "F", "length_ang": 1.64, "bond_order": 0.59, "charge": -0.6, "hydrogen_bonds_accepted": 0, "angle_from_the_leaving_atom": 124}, {"atoms": "Si3–F6", "group": "F", "length_ang": 1.694, "bond_order": 0.52, "charge": -0.65, "hydrogen_bonds_accepted": 0, "angle_from_the_leaving_atom": 91}, {"atoms": "Si3–F7", "group": "F", "length_ang": 1.722, "bond_order": 0.47, "charge": -0.61, "hydrogen_bonds_accepted": 1, "angle_from_the_leaving_atom": 92}]}, {"point": "saddle 2", "what": "Between the two ends of its descents, H17 moves from O8 to O9 and H18 moves from O9 to N2.", "unstable_mode_per_cm": "464i", "that_mode_mostly_changes": ["O9–H17", "O8–H17"], "free_energy_at_25_C_kJ_per_mol": {"ωB97M-V": -4.6, "PBE0-D3(BJ)": -7.7, "r²SCAN-D4": -17.2, "LC-ωPBE-D3(BJ)": -6.9, "CCSD(T)": 5.0, "ωB97M-V in C-PCM": 5.3}, "energy_without_thermal_terms_by_ωB97M-V_kJ_per_mol": -59.2, "note": "By ωB97M-V, with the thermal terms, it lies under a neighbouring minimum, and so is no barrier from that side.", "centre": "Si3", "centre's_charge": 2.01, "centre's_neighbours": [{"atoms": "Si3–N2", "group": "NH(C), which leaves", "length_ang": 1.74, "bond_order": 0.72, "charge": -0.85, "hydrogen_bonds_accepted": 1}, {"atoms": "Si3–F4", "group": "F", "length_ang": 1.641, "bond_order": 0.59, "charge": -0.6, "hydrogen_bonds_accepted": 0, "angle_from_the_leaving_atom": 120}, {"atoms": "Si3–F5", "group": "F", "length_ang": 1.639, "bond_order": 0.6, "charge": -0.6, "hydrogen_bonds_accepted": 0, "angle_from_the_leaving_atom": 124}, {"atoms": "Si3–F6", "group": "F", "length_ang": 1.693, "bond_order": 0.52, "charge": -0.65, "hydrogen_bonds_accepted": 0, "angle_from_the_leaving_atom": 91}, {"atoms": "Si3–F7", "group": "F", "length_ang": 1.718, "bond_order": 0.48, "charge": -0.61, "hydrogen_bonds_accepted": 1, "angle_from_the_leaving_atom": 92}], "other_changing_bonds": [{"atoms": "N2–H18", "length_ang": 1.664, "bond_order": 0.16}, {"atoms": "O8–H17", "length_ang": 1.178, "bond_order": 0.45}, {"atoms": "O9–H17", "length_ang": 1.24, "bond_order": 0.39}, {"atoms": "O9–H18", "length_ang": 1.029, "bond_order": 0.67}], "other_imaginary_modes_counted_as_real_per_cm": ["3i"]}, {"point": "intermediate 2", "what": "an adduct", "molecules": "SiCH₅NF₄ + 3 H₂O", "free_energy_at_25_C_kJ_per_mol": {"ωB97M-V": -64.4, "PBE0-D3(BJ)": -57.4, "r²SCAN-D4": -66.2, "LC-ωPBE-D3(BJ)": -61.3, "CCSD(T)": -66.4, "ωB97M-V in C-PCM": -62.2}, "energy_without_thermal_terms_by_ωB97M-V_kJ_per_mol": -124.4, "centre": "Si3", "centre's_charge": 2.06, "centre's_neighbours": [{"atoms": "Si3–N2", "group": "NH₂(C), which leaves", "length_ang": 1.905, "bond_order": 0.48, "charge": -0.64, "hydrogen_bonds_accepted": 0}, {"atoms": "Si3–F4", "group": "F", "length_ang": 1.619, "bond_order": 0.61, "charge": -0.59, "hydrogen_bonds_accepted": 0, "angle_from_the_leaving_atom": 90}, {"atoms": "Si3–F5", "group": "F", "length_ang": 1.674, "bond_order": 0.55, "charge": -0.6, "hydrogen_bonds_accepted": 1, "angle_from_the_leaving_atom": 178}, {"atoms": "Si3–F6", "group": "F", "length_ang": 1.622, "bond_order": 0.61, "charge": -0.59, "hydrogen_bonds_accepted": 0, "angle_from_the_leaving_atom": 89}, {"atoms": "Si3–F7", "group": "F", "length_ang": 1.624, "bond_order": 0.6, "charge": -0.59, "hydrogen_bonds_accepted": 0, "angle_from_the_leaving_atom": 88}]}, {"point": "saddle 3", "what": "Between the two ends of its descents, Si3–O9 forms.", "unstable_mode_per_cm": "79i", "that_mode_mostly_changes": ["Si3–O9"], "free_energy_at_25_C_kJ_per_mol": {"ωB97M-V": -51.1, "PBE0-D3(BJ)": -41.2, "r²SCAN-D4": -51.8, "LC-ωPBE-D3(BJ)": -45.8, "CCSD(T)": -51.7, "ωB97M-V in C-PCM": -49.1}, "energy_without_thermal_terms_by_ωB97M-V_kJ_per_mol": -115.7, "centre": "Si3", "centre's_charge": 2.05, "centre's_neighbours": [{"atoms": "Si3–N2", "group": "NH₂(C), which leaves", "length_ang": 1.908, "bond_order": 0.48, "charge": -0.64, "hydrogen_bonds_accepted": 0}, {"atoms": "Si3–F4", "group": "F", "length_ang": 1.617, "bond_order": 0.61, "charge": -0.59, "hydrogen_bonds_accepted": 0, "angle_from_the_leaving_atom": 93}, {"atoms": "Si3–F5", "group": "F", "length_ang": 1.632, "bond_order": 0.59, "charge": -0.6, "hydrogen_bonds_accepted": 0, "angle_from_the_leaving_atom": 87}, {"atoms": "Si3–F6", "group": "F", "length_ang": 1.628, "bond_order": 0.6, "charge": -0.6, "hydrogen_bonds_accepted": 0, "angle_from_the_leaving_atom": 88}, {"atoms": "Si3–F7", "group": "F", "length_ang": 1.673, "bond_order": 0.56, "charge": -0.59, "hydrogen_bonds_accepted": 1, "angle_from_the_leaving_atom": 171}, {"atoms": "Si3–O9", "group": "OH₂", "length_ang": 3.036, "bond_order": 0.05, "charge": -0.81, "hydrogen_bonds_accepted": 1, "angle_from_the_leaving_atom": 68}]}, {"point": "intermediate 3", "what": "an adduct", "molecules": "SiCH₇NOF₄ + 2 H₂O", "free_energy_at_25_C_kJ_per_mol": {"ωB97M-V": -86.8, "PBE0-D3(BJ)": -75.3, "r²SCAN-D4": -89.9, "LC-ωPBE-D3(BJ)": -84.3, "CCSD(T)": -82.2, "ωB97M-V in C-PCM": -81.3}, "energy_without_thermal_terms_by_ωB97M-V_kJ_per_mol": -162.5, "centre": "Si3", "centre's_charge": 1.98, "centre's_neighbours": [{"atoms": "Si3–N2", "group": "NH₂(C), which leaves", "length_ang": 1.944, "bond_order": 0.45, "charge": -0.62, "hydrogen_bonds_accepted": 0}, {"atoms": "Si3–F4", "group": "F", "length_ang": 1.694, "bond_order": 0.52, "charge": -0.6, "hydrogen_bonds_accepted": 1, "angle_from_the_leaving_atom": 176}, {"atoms": "Si3–F5", "group": "F", "length_ang": 1.669, "bond_order": 0.53, "charge": -0.64, "hydrogen_bonds_accepted": 0, "angle_from_the_leaving_atom": 91}, {"atoms": "Si3–F6", "group": "F", "length_ang": 1.671, "bond_order": 0.54, "charge": -0.63, "hydrogen_bonds_accepted": 0, "angle_from_the_leaving_atom": 89}, {"atoms": "Si3–F7", "group": "F", "length_ang": 1.682, "bond_order": 0.52, "charge": -0.64, "hydrogen_bonds_accepted": 0, "angle_from_the_leaving_atom": 86}, {"atoms": "Si3–O10", "group": "OH₂", "length_ang": 1.882, "bond_order": 0.4, "charge": -0.71, "hydrogen_bonds_accepted": 0, "angle_from_the_leaving_atom": 87}]}, {"point": "saddle 4", "what": "Between the two ends of its descents, Si3–N2 breaks, H18 moves from O9 to N2, H19 moves from O10 to O8 and H20 moves from O8 to O9.", "unstable_mode_per_cm": "157i", "that_mode_mostly_changes": ["N2–H18", "N2–Si3"], "free_energy_at_25_C_kJ_per_mol": {"ωB97M-V": -8.9, "PBE0-D3(BJ)": -0.2, "r²SCAN-D4": -17.8, "LC-ωPBE-D3(BJ)": -3.2, "CCSD(T)": 1.5, "ωB97M-V in C-PCM": 0.5}, "energy_without_thermal_terms_by_ωB97M-V_kJ_per_mol": -77.8, "centre": "Si3", "centre's_charge": 2.03, "centre's_neighbours": [{"atoms": "Si3–N2", "group": "NH₂(C), which leaves", "length_ang": 2.816, "bond_order": 0.1, "charge": -0.68, "hydrogen_bonds_accepted": 1}, {"atoms": "Si3–F4", "group": "F", "length_ang": 1.661, "bond_order": 0.57, "charge": -0.62, "hydrogen_bonds_accepted": 0, "angle_from_the_leaving_atom": 75}, {"atoms": "Si3–F5", "group": "F", "length_ang": 1.662, "bond_order": 0.55, "charge": -0.63, "hydrogen_bonds_accepted": 0, "angle_from_the_leaving_atom": 88}, {"atoms": "Si3–F6", "group": "F", "length_ang": 1.675, "bond_order": 0.54, "charge": -0.63, "hydrogen_bonds_accepted": 0, "angle_from_the_leaving_atom": 76}, {"atoms": "Si3–F7", "group": "F", "length_ang": 1.634, "bond_order": 0.58, "charge": -0.61, "hydrogen_bonds_accepted": 0, "angle_from_the_leaving_atom": 172}, {"atoms": "Si3–O10", "group": "OH", "length_ang": 1.723, "bond_order": 0.6, "charge": -0.82, "hydrogen_bonds_accepted": 1, "angle_from_the_leaving_atom": 83}], "other_changing_bonds": [{"atoms": "N2–H18", "length_ang": 1.986, "bond_order": 0.06}, {"atoms": "O8–H19", "length_ang": 1.079, "bond_order": 0.56}, {"atoms": "O8–H20", "length_ang": 1.04, "bond_order": 0.62}, {"atoms": "O9–H20", "length_ang": 1.501, "bond_order": 0.2}, {"atoms": "O10–H19", "length_ang": 1.384, "bond_order": 0.27}]}, {"point": "the products' complex", "molecules": "SiHOF₄⁻ + CH₆N⁺ + 2 H₂O", "free_energy_at_25_C_kJ_per_mol": {"ωB97M-V": -106.9, "PBE0-D3(BJ)": -101.6, "r²SCAN-D4": -109.9, "LC-ωPBE-D3(BJ)": -105.6, "CCSD(T)": -106.1, "ωB97M-V in C-PCM": -104.3}, "energy_without_thermal_terms_by_ωB97M-V_kJ_per_mol": -175.6, "centre": "Si3", "centre's_charge": 2.05, "centre's_neighbours": [{"atoms": "Si3–N2", "group": "NH₃(C), which leaves", "length_ang": 3.998, "bond_order": 0, "charge": -0.47, "hydrogen_bonds_accepted": 0}, {"atoms": "Si3–F4", "group": "F", "length_ang": 1.705, "bond_order": 0.49, "charge": -0.62, "hydrogen_bonds_accepted": 1}, {"atoms": "Si3–F5", "group": "F", "length_ang": 1.634, "bond_order": 0.6, "charge": -0.6, "hydrogen_bonds_accepted": 0}, {"atoms": "Si3–F6", "group": "F", "length_ang": 1.634, "bond_order": 0.6, "charge": -0.6, "hydrogen_bonds_accepted": 0}, {"atoms": "Si3–F7", "group": "F", "length_ang": 1.689, "bond_order": 0.53, "charge": -0.65, "hydrogen_bonds_accepted": 0}, {"atoms": "Si3–O10", "group": "OH", "length_ang": 1.665, "bond_order": 0.7, "charge": -0.89, "hydrogen_bonds_accepted": 1}]}], "barrier": {"at_25_C_kJ_per_mol": {"ωB97M-V": 77.9, "PBE0-D3(BJ)": 75.1, "r²SCAN-D4": 72.1, "LC-ωPBE-D3(BJ)": 81.1, "CCSD(T)": 83.7, "ωB97M-V in C-PCM": 81.8}, "range_over_the_methods_kJ_per_mol": 11.6, "that_range_as_percent_of_ωB97M-V's_barrier": 15, "by_ωB97M-V_it_runs": "from intermediate 3 to saddle 4", "its_parts_by_ωB97M-V_kJ_per_mol": {"energy_in_a_vacuum": 111.6, "the_continuum": -26.9, "zero_point_energy": -8.1, "thermal_enthalpy": -1.5, "minus_T_times_entropy": 2.9}, "the_same_rise_by_the_structures'_B3LYP-D4_kJ_per_mol": 78.1}, "rates": [{"celsius": 25, "barrier_by_ωB97M-V_kJ_per_mol": 77.9, "log10_of_the_rate_per_second_with_1_mol_per_L_of_etchant": {"ωB97M-V": -0.9, "PBE0-D3(BJ)": -0.4, "r²SCAN-D4": 0.2, "LC-ωPBE-D3(BJ)": -1.4, "CCSD(T)": -1.9, "ωB97M-V in C-PCM": -1.5}}, {"celsius": 80, "barrier_by_ωB97M-V_kJ_per_mol": 78.5, "log10_of_the_rate_per_second_with_1_mol_per_L_of_etchant": {"ωB97M-V": 1.3, "PBE0-D3(BJ)": 1.7, "r²SCAN-D4": 2.1, "LC-ωPBE-D3(BJ)": 0.8, "CCSD(T)": 0.4, "ωB97M-V in C-PCM": 0.7}}], "another_path": {"mechanism": "associative: the centre takes a new group, and the bond breaks afterwards", "points": ["the reactants' complex", {"point": "held point 1", "what": "No lower saddle was found for this part, in which Si3–O10 forms. In its place this is the structure relaxed with Si3–O10 held apart, from which DFT falls to the bonded side when it's let go.", "force_left_on_that_bond_eV_per_ang": -0.01, "free_energy_at_25_C_kJ_per_mol": {"ωB97M-V": 33.6, "PBE0-D3(BJ)": 31.8, "r²SCAN-D4": 31.0, "LC-ωPBE-D3(BJ)": 34.5, "CCSD(T)": 35.4, "ωB97M-V in C-PCM": 34.1}, "energy_without_thermal_terms_by_ωB97M-V_kJ_per_mol": -13.9, "centre": "Si3", "centre's_charge": 2.08, "centre's_neighbours": [{"atoms": "Si3–N2", "group": "NH(C), which leaves", "length_ang": 1.674, "bond_order": 0.84, "charge": -0.9, "hydrogen_bonds_accepted": 1}, {"atoms": "Si3–F4", "group": "F", "length_ang": 1.592, "bond_order": 0.66, "charge": -0.57, "hydrogen_bonds_accepted": 0, "angle_from_the_leaving_atom": 110}, {"atoms": "Si3–F5", "group": "F", "length_ang": 1.591, "bond_order": 0.66, "charge": -0.57, "hydrogen_bonds_accepted": 0, "angle_from_the_leaving_atom": 112}, {"atoms": "Si3–F6", "group": "F", "length_ang": 1.597, "bond_order": 0.65, "charge": -0.57, "hydrogen_bonds_accepted": 0, "angle_from_the_leaving_atom": 117}, {"atoms": "Si3–O10", "group": "OH₂", "length_ang": 3.37, "bond_order": 0, "charge": -0.81, "hydrogen_bonds_accepted": 1, "angle_from_the_leaving_atom": 61}]}, {"point": "intermediate 4", "what": "an adduct", "molecules": "SiCH₆NOF₃ + HF + 2 H₂O", "free_energy_at_25_C_kJ_per_mol": {"ωB97M-V": 27.0, "PBE0-D3(BJ)": 25.7, "r²SCAN-D4": 19.5, "LC-ωPBE-D3(BJ)": 25.2, "CCSD(T)": 34.9, "ωB97M-V in C-PCM": 31.5}, "energy_without_thermal_terms_by_ωB97M-V_kJ_per_mol": -31.3, "centre": "Si3", "centre's_charge": 1.99, "centre's_neighbours": [{"atoms": "Si3–N2", "group": "NH(C), which leaves", "length_ang": 1.712, "bond_order": 0.78, "charge": -0.87, "hydrogen_bonds_accepted": 1}, {"atoms": "Si3–F4", "group": "F", "length_ang": 1.659, "bond_order": 0.56, "charge": -0.62, "hydrogen_bonds_accepted": 0, "angle_from_the_leaving_atom": 96}, {"atoms": "Si3–F5", "group": "F", "length_ang": 1.626, "bond_order": 0.6, "charge": -0.59, "hydrogen_bonds_accepted": 0, "angle_from_the_leaving_atom": 120}, {"atoms": "Si3–F6", "group": "F", "length_ang": 1.626, "bond_order": 0.6, "charge": -0.59, "hydrogen_bonds_accepted": 0, "angle_from_the_leaving_atom": 123}, {"atoms": "Si3–O10", "group": "OH₂", "length_ang": 1.939, "bond_order": 0.37, "charge": -0.7, "hydrogen_bonds_accepted": 0, "angle_from_the_leaving_atom": 90}]}, {"point": "saddle 5", "what": "Between the two ends of its descents, H15 moves from F7 to N2, H18 moves from O9 to O8, H19 moves from O8 to O10 and H20 moves from O10 to F7.", "unstable_mode_per_cm": "64i", "that_mode_mostly_changes": ["F7–H20"], "free_energy_at_25_C_kJ_per_mol": {"ωB97M-V": 34.4, "PBE0-D3(BJ)": 34.2, "r²SCAN-D4": 28.2, "LC-ωPBE-D3(BJ)": 32.8, "CCSD(T)": 40.5, "ωB97M-V in C-PCM": 42.5}, "energy_without_thermal_terms_by_ωB97M-V_kJ_per_mol": -28.9, "centre": "Si3", "centre's_charge": 2.0, "centre's_neighbours": [{"atoms": "Si3–N2", "group": "NH(C), which leaves", "length_ang": 1.743, "bond_order": 0.71, "charge": -0.83, "hydrogen_bonds_accepted": 1}, {"atoms": "Si3–F4", "group": "F", "length_ang": 1.634, "bond_order": 0.59, "charge": -0.58, "hydrogen_bonds_accepted": 1, "angle_from_the_leaving_atom": 118}, {"atoms": "Si3–F5", "group": "F", "length_ang": 1.626, "bond_order": 0.61, "charge": -0.59, "hydrogen_bonds_accepted": 0, "angle_from_the_leaving_atom": 122}, {"atoms": "Si3–F6", "group": "F", "length_ang": 1.668, "bond_order": 0.55, "charge": -0.63, "hydrogen_bonds_accepted": 0, "angle_from_the_leaving_atom": 93}, {"atoms": "Si3–O9", "group": "OH₂", "length_ang": 1.862, "bond_order": 0.42, "charge": -0.71, "hydrogen_bonds_accepted": 0, "angle_from_the_leaving_atom": 93}], "other_changing_bonds": [{"atoms": "N2–H15", "length_ang": 1.533, "bond_order": 0.23}, {"atoms": "F7–H15", "length_ang": 1.012, "bond_order": 0.57}, {"atoms": "F7–H20", "length_ang": 2.734, "bond_order": 0}, {"atoms": "O8–H18", "length_ang": 1.47, "bond_order": 0.22}, {"atoms": "O9–H18", "length_ang": 1.047, "bond_order": 0.61}]}, {"point": "intermediate 5", "what": "an adduct", "molecules": "SiCH₆NOF₃ + HF + 2 H₂O", "free_energy_at_25_C_kJ_per_mol": {"ωB97M-V": -50.4, "PBE0-D3(BJ)": -47.9, "r²SCAN-D4": -54.3, "LC-ωPBE-D3(BJ)": -52.2, "CCSD(T)": -48.9, "ωB97M-V in C-PCM": -48.0}, "energy_without_thermal_terms_by_ωB97M-V_kJ_per_mol": -111.7, "centre": "Si3", "centre's_charge": 2.01, "centre's_neighbours": [{"atoms": "Si3–N2", "group": "NH₂(C), which leaves", "length_ang": 1.946, "bond_order": 0.45, "charge": -0.63, "hydrogen_bonds_accepted": 0}, {"atoms": "Si3–F4", "group": "F", "length_ang": 1.634, "bond_order": 0.59, "charge": -0.6, "hydrogen_bonds_accepted": 0, "angle_from_the_leaving_atom": 86}, {"atoms": "Si3–F5", "group": "F", "length_ang": 1.632, "bond_order": 0.59, "charge": -0.6, "hydrogen_bonds_accepted": 0, "angle_from_the_leaving_atom": 87}, {"atoms": "Si3–F6", "group": "F", "length_ang": 1.674, "bond_order": 0.56, "charge": -0.63, "hydrogen_bonds_accepted": 0, "angle_from_the_leaving_atom": 176}, {"atoms": "Si3–O9", "group": "OH", "length_ang": 1.644, "bond_order": 0.73, "charge": -0.9, "hydrogen_bonds_accepted": 1, "angle_from_the_leaving_atom": 89}], "imaginary_modes_counted_as_real_per_cm": ["19i"]}, {"point": "saddle 6", "what": "Between the two ends of its descents, Si3–F7 forms, H16 moves from F7 to O8, H19 moves from O10 to O9 and H21 moves from O8 to O10.", "unstable_mode_per_cm": "56i", "that_mode_mostly_changes": ["Si3–F7"], "free_energy_at_25_C_kJ_per_mol": {"ωB97M-V": -22.9, "PBE0-D3(BJ)": -17.7, "r²SCAN-D4": -28.6, "LC-ωPBE-D3(BJ)": -22.1, "CCSD(T)": -18.1, "ωB97M-V in C-PCM": -20.9}, "energy_without_thermal_terms_by_ωB97M-V_kJ_per_mol": -91.9, "centre": "Si3", "centre's_charge": 2.0, "centre's_neighbours": [{"atoms": "Si3–N2", "group": "NH₂(C), which leaves", "length_ang": 1.905, "bond_order": 0.5, "charge": -0.63, "hydrogen_bonds_accepted": 0}, {"atoms": "Si3–F4", "group": "F", "length_ang": 1.624, "bond_order": 0.6, "charge": -0.6, "hydrogen_bonds_accepted": 0, "angle_from_the_leaving_atom": 101}, {"atoms": "Si3–F5", "group": "F", "length_ang": 1.667, "bond_order": 0.54, "charge": -0.63, "hydrogen_bonds_accepted": 0, "angle_from_the_leaving_atom": 85}, {"atoms": "Si3–F6", "group": "F", "length_ang": 1.668, "bond_order": 0.54, "charge": -0.62, "hydrogen_bonds_accepted": 0, "angle_from_the_leaving_atom": 87}, {"atoms": "Si3–F7", "group": "FH", "length_ang": 2.884, "bond_order": 0.05, "charge": -0.57, "hydrogen_bonds_accepted": 1, "angle_from_the_leaving_atom": 68}, {"atoms": "Si3–O9", "group": "OH", "length_ang": 1.678, "bond_order": 0.71, "charge": -0.87, "hydrogen_bonds_accepted": 1, "angle_from_the_leaving_atom": 150}], "other_changing_bonds": [{"atoms": "F7–H16", "length_ang": 1.028, "bond_order": 0.53}, {"atoms": "O8–H16", "length_ang": 1.38, "bond_order": 0.28}]}, "intermediate 3", "saddle 4", "the products' complex"], "barrier_at_25_C_kJ_per_mol": {"ωB97M-V": 77.9, "PBE0-D3(BJ)": 75.1, "r²SCAN-D4": 72.1, "LC-ωPBE-D3(BJ)": 81.1, "CCSD(T)": 83.7, "ωB97M-V in C-PCM": 81.8}}, "net_reaction": {"about": "That bond's reaction with the neutral reagent, between separate molecules in the continuum with no explicit water, each at 1 mol/L but for water, which is pure. Against eight measured equilibria, ωB97M-V's net reactions are 28 kJ/mol (109%) too favourable for the four in which HF replaces a borate's OH, and 6 (47%) off on average for the rest. Against the NBS tables (Wagman et al., J. Phys. Chem. Ref. Data 11, Suppl. 2, 1982), ωB97M-V in SMD hydrates a lone HF 14 kJ/mol (43%) too weakly, and a water 4 kJ/mol (16%) too strongly, which by itself makes the side with HF too high.", "smiles": "CN[Si](F)(F)F + F >> CN + F[Si](F)(F)F", "free_energy_at_25_C_kJ_per_mol": {"ωB97M-V": -50.2, "PBE0-D3(BJ)": -47.2, "r²SCAN-D4": -56.9, "LC-ωPBE-D3(BJ)": -43.5, "CCSD(T)": -54.4, "ωB97M-V in C-PCM": -48.2}, "energy_without_thermal_terms_by_ωB97M-V_kJ_per_mol": -49.6}, "other_saddles_or_held_points": {"about": "These are the structures' own B3LYP-D4 energies, with no thermal terms, above the reactants' complex. None is on the paths above.", "list": [{"between": ["intermediate 3", "an adduct"], "is_a_saddle": true, "energy_kJ_per_mol": -78.1, "changing_bonds_ang": ["O–H 1.07", "O–H 1.42", "O–H 2.20"]}, {"between": ["the products' complex", "an adduct"], "is_a_saddle": true, "energy_kJ_per_mol": -18.6, "changing_bonds_ang": ["N–Si 2.80", "N–H 2.13", "O–H 1.08", "O–H 1.39"]}, {"between": ["the reactants' complex", "intermediate 2"], "is_a_saddle": true, "energy_kJ_per_mol": 7.6, "changing_bonds_ang": ["Si–F 2.33", "F–H 1.12", "O–H 1.23"]}]}, "starts_in_the_search": 8122, "series": ["SiF₃ bound to N, in which what changes is the group that leaves", "SiF₃–NHCH₃ with each etchant"], "structures_ang": {"the separate cluster": ["C -0.523 1.224 -0.554", "N -0.213 -0.210 -0.536", "Si 0.523 -1.045 0.690", "F 2.079 -0.759 0.933", "F -0.122 -0.730 2.115", "F 0.427 -2.613 0.435", "H -1.557 1.390 -0.894", "H 0.160 1.780 -1.216", "H -0.431 1.644 0.458", "H -0.342 -0.680 -1.432"], "the reactants' complex": ["C -2.401 1.432 -0.528", "N -1.343 0.605 0.084", "Si -0.605 0.961 1.547", "F 0.908 0.481 1.640", "F -0.559 2.550 1.701", "F -1.302 0.459 2.892", "F -0.645 -1.884 1.281", "O 1.557 -2.662 0.664", "O 2.647 -0.998 -1.102", "O 0.746 0.770 -1.943", "H -2.156 2.497 -0.414", "H -3.388 1.248 -0.074", "H -2.460 1.210 -1.603", "H -1.473 -0.395 -0.080", "H 0.290 -2.207 1.030", "H 2.147 -2.662 1.436", "H 1.978 -2.039 0.000", "H 1.976 -0.347 -1.434", "H 2.960 -1.466 -1.891", "H 1.070 1.683 -1.964", "H 0.052 0.764 -1.244"], "saddle 1": ["C -2.283 1.572 -0.462", "N -1.359 0.572 0.106", "Si -0.518 0.775 1.555", "F 1.049 0.454 1.582", "F -0.477 2.383 1.727", "F -1.160 0.365 2.963", "F -0.516 -1.562 1.384", "O 1.449 -2.610 0.635", "O 2.600 -1.124 -1.162", "O 0.659 0.582 -1.978", "H -1.837 2.574 -0.408", "H -3.253 1.592 0.061", "H -2.462 1.336 -1.521", "H -1.647 -0.385 -0.090", "H 0.413 -2.063 1.016", "H 1.907 -2.039 -0.072", "H 1.239 -3.460 0.216", "H 3.322 -0.611 -0.769", "H 1.933 -0.452 -1.466", "H 0.950 1.502 -2.071", "H -0.006 0.599 -1.248"], "intermediate 1": ["C -0.345 1.485 -1.231", "N 0.618 1.450 -0.122", "Si 2.032 0.454 -0.018", "F 2.100 -0.811 1.027", "F 3.376 0.651 -0.937", "F 2.690 1.465 1.172", "F 1.430 -0.630 -1.213", "O -0.491 -2.456 -0.848", "O -1.136 0.540 1.795", "O -2.154 -1.470 0.773", "H -0.797 0.496 -1.382", "H 0.109 1.803 -2.185", "H -1.154 2.190 -0.987", "H 0.772 2.381 0.263", "H 0.243 -1.812 -0.982", "H -0.076 -3.257 -0.490", "H -1.468 -1.885 0.101", "H -0.430 0.877 1.157", "H -0.670 0.312 2.616", "H -2.935 -1.188 0.265", "H -1.713 -0.597 1.226"], "saddle 2": ["C 1.055 0.056 -1.666", "N -0.167 0.795 -1.307", "Si -0.286 2.035 -0.092", "F -1.064 1.735 1.321", "F 0.353 3.537 -0.237", "F -1.738 2.586 -0.769", "F 1.173 1.530 0.658", "O -0.689 -2.160 1.531", "O -1.698 -1.252 -0.470", "O 1.333 -0.689 2.190", "H 1.863 0.713 -2.026", "H 1.430 -0.507 -0.802", "H 0.819 -0.666 -2.462", "H -0.708 1.030 -2.139", "H 1.320 0.123 1.635", "H -0.373 -3.061 1.345", "H -1.184 -1.719 0.558", "H -1.156 -0.433 -0.775", "H -2.593 -0.932 -0.267", "H 2.180 -1.120 1.992", "H 0.129 -1.601 1.781"], "intermediate 2": ["C -0.775 1.315 2.485", "N -0.628 0.083 1.667", "Si 1.069 -0.290 0.887", "F 1.748 -0.306 2.357", "F 2.533 -0.633 0.151", "F 0.958 1.108 0.072", "F 0.422 -1.661 0.304", "O 2.141 -0.743 -2.637", "O -2.255 0.215 -0.687", "O -0.606 -0.388 -2.804", "H -0.528 2.188 1.869", "H -1.811 1.400 2.839", "H -0.097 1.271 3.346", "H -1.308 0.122 0.877", "H -0.941 -1.183 -3.246", "H 2.427 -0.774 -1.705", "H -2.555 1.122 -0.847", "H -0.918 -0.723 2.233", "H 2.402 -1.602 -3.005", "H -1.643 0.015 -1.438", "H 0.366 -0.537 -2.716"], "saddle 3": ["C 1.883 -2.057 1.064", "N 1.544 -1.353 -0.200", "Si 1.228 0.528 -0.162", "F 2.678 0.855 0.474", "F 1.329 0.479 -1.790", "F 0.140 0.262 1.021", "F 0.726 2.122 -0.253", "O -3.134 0.520 -0.047", "O -1.165 -0.994 -1.245", "O -1.923 2.992 -0.049", "H 2.049 -3.122 0.857", "H 1.056 -1.946 1.774", "H 2.794 -1.620 1.490", "H 0.679 -1.748 -0.597", "H 2.274 -1.548 -0.895", "H -3.261 0.241 0.873", "H -1.269 -0.835 -2.194", "H -1.889 -0.471 -0.820", "H -2.736 1.424 0.014", "H -0.973 2.767 -0.080", "H -2.031 3.505 0.766"], "intermediate 3": ["C -2.801 0.205 -0.429", "N -1.917 0.791 0.608", "Si -0.029 1.076 0.242", "F 1.637 1.302 0.029", "F -0.124 0.147 -1.141", "F -0.414 2.494 -0.554", "F 0.032 1.812 1.753", "O 3.169 -0.498 -1.375", "O 1.706 -2.332 -0.015", "O 0.295 -0.544 1.145", "H -2.471 -0.815 -0.656", "H -3.838 0.184 -0.065", "H -2.746 0.813 -1.340", "H -1.995 0.224 1.458", "H -2.294 1.706 0.875", "H 2.310 -1.779 -0.578", "H 2.710 0.240 -0.921", "H 1.194 -2.875 -0.634", "H 0.834 -1.280 0.666", "H 0.645 -0.454 2.047", "H 4.099 -0.417 -1.116"], "saddle 4": ["C -0.252 1.773 -1.123", "N -1.078 0.561 -1.036", "Si 0.312 -1.868 -0.717", "F -1.145 -2.289 -1.395", "F -0.385 -1.990 0.787", "F 0.807 -1.324 -2.221", "F 1.072 -3.314 -0.741", "O 1.250 0.271 2.183", "O -1.241 0.550 1.886", "O 1.494 -0.841 0.002", "H -0.203 2.261 -0.139", "H 0.772 1.499 -1.411", "H -0.630 2.509 -1.855", "H -1.119 0.111 -1.952", "H -2.050 0.817 -0.839", "H 1.462 -0.347 2.906", "H -1.544 1.471 1.921", "H -1.230 0.315 0.929", "H 1.413 -0.235 1.244", "H 0.224 0.438 2.191", "H 2.068 -0.369 -0.619"], "the products' complex": ["C -2.212 -0.773 -0.252", "N -1.757 0.630 -0.099", "Si 1.645 -0.489 -1.876", "F 0.717 0.862 -1.405", "F 2.702 0.523 -2.603", "F 0.385 -1.012 -2.776", "F 2.562 -1.816 -2.377", "O 1.731 0.717 1.938", "O -0.896 1.159 2.507", "O 1.789 -0.908 -0.272", "H -3.109 -0.928 0.361", "H -1.408 -1.439 0.086", "H -2.439 -0.968 -1.307", "H -0.901 0.808 -0.654", "H -2.475 1.297 -0.406", "H 2.200 1.535 1.711", "H -1.165 0.491 3.156", "H -1.518 0.847 0.902", "H 1.762 0.167 1.119", "H 0.072 1.000 2.356", "H 2.315 -1.705 -0.107"], "held point 1": ["C 2.558 0.371 -0.719", "N 1.095 0.178 -0.677", "Si 0.262 -0.883 -1.668", "F 1.089 -2.231 -1.848", "F -1.153 -1.272 -1.054", "F -0.066 -0.395 -3.152", "F -3.015 0.889 0.939", "O 0.634 -0.780 2.018", "O -2.020 -0.863 2.258", "O -1.215 2.025 -0.817", "H 2.893 0.822 0.227", "H 3.061 -0.599 -0.829", "H 2.868 1.025 -1.550", "H 0.570 1.049 -0.530", "H -2.294 -1.737 1.939", "H 1.042 -0.137 2.618", "H 0.825 -0.444 1.110", "H -1.022 -0.841 2.177", "H -2.589 0.131 1.487", "H -1.628 2.067 -1.692", "H -1.896 1.626 -0.237"], "intermediate 4": ["C 2.374 0.573 -0.828", "N 0.909 0.550 -0.684", "Si -0.168 -0.321 -1.690", "F 0.945 -1.419 -2.246", "F -1.119 -1.481 -1.063", "F -0.563 0.161 -3.192", "F -2.684 0.687 1.167", "O 0.856 -0.890 1.791", "O -1.638 -0.901 2.557", "O -1.614 0.849 -1.142", "H 2.817 1.055 0.055", "H 2.769 -0.449 -0.891", "H 2.703 1.127 -1.724", "H 0.558 1.438 -0.329", "H -1.993 -1.790 2.387", "H 1.437 -0.399 2.392", "H 0.859 -0.375 0.943", "H -0.660 -0.928 2.295", "H -2.212 -0.066 1.813", "H -2.011 0.791 -0.219", "H -1.566 1.788 -1.391"], "saddle 5": ["C -0.040 -1.587 1.405", "N 0.288 -0.146 1.489", "Si 1.480 0.677 0.519", "F 0.969 1.774 -0.579", "F 3.052 0.265 0.560", "F 1.706 1.875 1.658", "F -1.968 0.972 1.131", "O -0.808 -0.763 -2.172", "O 1.342 -0.540 -0.882", "O -1.539 1.841 -2.033", "H 0.850 -2.227 1.515", "H -0.748 -1.833 2.207", "H -0.521 -1.814 0.446", "H 0.409 0.121 2.468", "H -1.056 0.552 1.250", "H -1.444 -1.314 -1.688", "H 1.778 -1.404 -0.796", "H 0.445 -0.665 -1.409", "H -1.185 0.157 -2.157", "H -2.266 1.957 -1.401", "H -0.744 2.101 -1.534"], "intermediate 5": ["C -0.637 0.705 -2.019", "N 0.712 0.361 -1.500", "Si 1.206 0.986 0.275", "F 2.637 0.244 0.009", "F 1.060 2.505 -0.305", "F 1.737 1.562 1.754", "F 0.563 -2.670 -1.631", "O -0.988 -2.253 0.191", "O -0.083 0.176 0.897", "O -0.656 0.297 3.514", "H -1.397 0.248 -1.375", "H -0.762 1.794 -2.016", "H -0.750 0.326 -3.044", "H 1.413 0.723 -2.156", "H 0.824 -0.662 -1.543", "H -0.109 -2.538 -0.885", "H -0.734 -1.333 0.471", "H -0.253 0.264 1.875", "H -1.904 -2.191 -0.124", "H -1.612 0.392 3.652", "H -0.267 1.065 3.962"], "saddle 6": ["C -1.100 0.677 2.910", "N -0.394 -0.032 1.809", "Si -1.179 -0.127 0.075", "F -2.586 -0.859 0.426", "F -0.243 -1.495 -0.102", "F -1.672 1.449 0.313", "F 1.425 1.110 0.015", "O 2.704 -0.303 -1.457", "O -1.070 0.116 -1.581", "O 0.815 -0.978 -3.201", "H -2.118 0.280 3.003", "H -1.143 1.747 2.686", "H -0.555 0.515 3.849", "H -0.200 -0.995 2.105", "H 0.536 0.388 1.672", "H 1.989 0.525 -0.615", "H 3.407 0.187 -1.913", "H -1.411 0.966 -1.894", "H 0.066 -0.638 -2.650", "H 0.663 -1.932 -3.280", "H 2.066 -0.604 -2.170"]}, "run_times": ["search by a learned potential (OrbMol-v2) plus a model of solvation, 2 runs (11 to 21 atoms): 238 to 1,371 s each on 16 vCPUs (AMD EPYC).", "convergence of saddles, with the descents to their ends, by B3LYP-D4 in C-PCM water, in PySCF, 10 runs (21 atoms): 206 to 643 s each on 8 vCPUs (AMD EPYC, Intel Xeon).", "relaxation of the lowest candidates by B3LYP-D4 in C-PCM water, in PySCF, 7 runs (21 atoms): 200 to 301 s each on 8 vCPUs (AMD EPYC).", "vibrations by B3LYP-D4 in C-PCM water, in PySCF, 14 runs (21 atoms): 268 to 460 s each on 16 vCPUs (AMD EPYC, Intel Xeon).", "def2-TZVPD single points in PySCF, in four functionals in SMD water, and in ωB97M-V also in C-PCM and a vacuum, 21 runs (2 to 21 atoms): 11 to 680 s each on 4 vCPUs (AMD EPYC, Intel Xeon).", "search by a learned potential (OrbMol-v2) plus a model of solvation, 4 runs (2 to 10 atoms): 11 to 240 s each on 4 vCPUs (AMD EPYC, Intel Xeon).", "relaxation of the lowest candidates by B3LYP-D4 in C-PCM water, in PySCF, 5 runs (2 to 11 atoms): 12 to 117 s each on 4 vCPUs (AMD EPYC, Intel Xeon).", "vibrations by B3LYP-D4 in C-PCM water, in PySCF, 5 runs (2 to 11 atoms): 7 to 120 s each on 4 vCPUs (AMD EPYC)."]}